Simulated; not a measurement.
{"formula": "Be2GeSiP4", "space_group": "I-4", "property": "point defect", "of": {"defect": "Sb on Ge's site"}, "method": {"name": "r²SCAN supercell at one k-point, searched from several starting structures in PBEsol, corrected for its size, and set against HSE06's band edges", "program": "VASP 6.6.1, with our DFT code for the band edges and the permittivity, and pydefect 0.10.1 for the correction", "known_error": "Twenty donors' levels were 0.15 eV from measured ones on average, but the seven deeper than 0.1 eV were 0.4 off and the worst 1.4; formation energies were 0.5 eV off for Schottky and Frenkel pairs, nearly all in halides, and a like calculation of neutral oxygen vacancies was 0.8 eV off."}, "notes": ["Charges from +1 to −1 were calculated, in a supercell of 48 atoms whose images lie 9.6 Å apart. There, at one mean-value k-point, away from Γ, VASP relaxed eleven defect structures with PBEsol, and then, with r²SCAN, the best at each charge that the defect held. A relaxation stops, often at its first step in the second functional, once it is predicted to gain under 4 meV more in the first or 8 meV in the second, and that gain is counted. One that runs out of steps may have up to 50 meV left. The size correction (after Kumagai and Oba) uses a static permittivity of 10.2 to 10.6 by axis.", "Only the nearest neighbours are listed, so longer bonds may be left out."], "caution": "Some of these results are doubtful; see the notes after them.", "structure": {"cell": {"a": 5.152, "c": 10.293}, "sites": [["Be", "2a", 0, 0, 0], ["Be", "2c", 0, 0.5, 0.25], ["Ge", "2b", 0, 0, 0.5], ["Si", "2d", 0, 0.5, 0.75], ["P", "8g", 0.2306, 0.2437, 0.1274]], "relaxed_in": "r²SCAN", "starting_structure": "a calculated one from the Open Quantum Materials Database"}, "values": {"host_band_gap_eV": 1.58, "stable_charges": [1, 0], "transition_levels": [{"charges": "+1/0", "above_valence_band_eV": 1.51, "below_conduction_band_eV": 0.07}], "formation_energy_with_fermi_level_at_valence_band_top_eV": {"+1": 0.35, "0": 1.86}, "formation_energy_with_fermi_level_in_mid_gap_eV": 1.14, "growth_for_these_energies": {"favours_the_defect": "most", "chemical_potentials_from_elements_at_0_K_eV": {"Sb": 0.0, "Ge": -0.16}, "in_equilibrium_with": ["elemental Sb", "solid BeGeP₂ from the Materials Project", "solid BeP₂ from the Materials Project"]}, "unpaired_electrons": {"+1": 0, "0": 1}}, "ground_state": {"method": "r²SCAN", "program": "our DFT code", "energy_above_hull_meV_per_atom": 0, "magnetic_order": "none"}, "notes_on_the_results": {"notes": ["Aligned by the mean electrostatic potential, HSE06's valence-band top lies 0.31 eV below r²SCAN's, and its conduction-band bottom 0.16 eV above r²SCAN's, whose gap is 1.11 eV with the supercell's settings. Unless it is said below, a deep level stays put while those edges move, so its depth changes by that edge's shift.", "At a charge of +1, it has 4 P at 2.47 Å, where Ge had 4 P at 2.32 Å. At a charge of 0, with one unpaired electron and 66% of the atoms' spin on three P and one Sb, it has 4 P at 2.51 Å, where Ge had 4 P at 2.32 Å.", "At a charge of −1 the extra electrons spread widely from each of the search's usual starting structures that settled in PBEsol, whose conduction band lies too low. So four distorted starting structures were relaxed again at a k-point where that band lies 0.09 eV higher. The lowest structure that kept those electrons localised gave no such state back at the usual k-point, with its atoms held. A DX centre isn't ruled out.", "These numbers aren't settled, and are only for information. With the Fermi level at the valence-band top, the formation energy came out at 4.00 eV at a charge of −1.", "The remaining notes are on the crystal's structure and ground state.", "At its size, the gap in r²SCAN is typically 20 to 40% too narrow, by our tests, and can be under half the real one."]}, "run_times": {"this_property": ["Our DFT code, r²SCAN single point (8 atoms, 75 k-points): 7 s on 4 vCPUs (AMD EPYC).", "Our DFT code, HSE06 single point with band energies (8 atoms, 128 k-points, bands at 2 k-points): 36 s on 16 vCPUs (AMD EPYC).", "Our DFT code, r²SCAN single point with band energies (8 atoms, 128 k-points, bands at 4 k-points): 7 s on 4 vCPUs (AMD EPYC).", "Our DFT code, r²SCAN DFPT Γ-point phonons, permittivity and Born charges with their ground state (8 atoms, 128 k-points, 432-point k-mesh for the density and further k-points of its own for the field's response): 24 s on 16 vCPUs (AMD EPYC).", "pydefect, finite-size charge corrections, 11 runs: 2 to 3 s each on 4 vCPUs (AMD EPYC), summing to 26 s.", "Its runs, timed or not, include those on the perfect crystal, and any on an element, but not those behind its hull of competing phases."]}}